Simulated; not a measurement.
{"formula": "MnFeP2", "space_group": "Pmc2_1", "property": "magnetocrystalline anisotropy and orbital moments", "method": {"name": "r²SCAN with spin–orbit coupling, in the projected form, by second variation, summed by tetrahedra, without the spins' canting", "program": "dft", "known_error": "On 20 ferromagnetic metals in our tests, given their measured structures and orders, it had the measured easy direction for 16 and the anisotropy constant within a factor of two for 10, but another order can reverse its sign. r²SCAN has no unique form for spins that can tilt. On 60 random magnets with small cells, in the DFT code but with smearing, older PAW data and coarser k-meshes, the spin–orbit part in its multicollinear form, which we trust less, differed from the projected form's by a median of 21%, and had the other sign for 6."}, "notes": ["In the calculated order, spins are parallel out to 2.64 Å, and opposed in all of the Fe–Fe pairs at 2.66 Å and in none of the Fe–Mn pairs at 2.80 Å. The real crystal's pattern can be another.", "The anisotropy is for 0 K, and includes the dipolar energy. We haven't tested the orbital moments against measurements.", "An element's sites are numbered as they come in the structure.", "The remaining notes are on the crystal's structure and ground state.", "r²SCAN puts the magnetic metals Cr, Fe and Co too low in energy beside many of their compounds, so one that has been made can seem unstable, most of all where that element is among its competing phases.", "r²SCAN can give a metal moments that are too large, or that the real one lacks, and can choose the wrong order."], "values": {"anisotropy_constant_MJ_per_m3": 0.76, "anisotropy_energy_meV_per_magnetic_atom": 0.11, "easy_axis": "a", "hard_axis": "b", "direction_is_clear_of_the_k_point_error": true, "orbital_moments_μB": {"spins along a": {"Mn": 0.023, "Fe": 0.027}, "spins along c": {"Mn": 0.014, "Fe": 0.021}}}, "structure": {"cell": {"a": 3.168, "b": 5.792, "c": 5.163}, "sites": [["Mn", "2a", 0, 0.0458, 0], ["Fe", "2b", 0.5, 0.4452, -0.0047], ["P", "2a", 0, 0.3271, 0.6898], ["P", "2b", 0.5, 0.1858, 0.3104]], "relaxed_in": "r²SCAN", "starting_structure": "a calculated one from the Materials Project"}, "ground_state": {"method": "r²SCAN", "program": "dft", "energy_above_hull_meV_per_atom": 4, "magnetic_order": "antiferromagnetic"}, "notes_on_the_results": {"notes": ["Spin–orbit coupling is added to the collinear state by second variation. In r²SCAN the spin moments within atomic spheres are Mn ±2.04, Fe ±1.35, P1 ±0.05, P2 ±0.07 μB. The magnetic atoms are taken to be those of Mn and Fe.", "The easiest direction is a. Spins along c cost 0.113 meV per magnetic atom more, and along b, the hardest, 0.134. The barrier between the first two is K = 0.76 MJ/m³, to within about 0.01 from the k-points and how they are summed.", "In meV per magnetic atom, the energy along c less that along a is made of +0.105 from spin–orbit coupling in second variation with smearing, −0.001 from removing the smearing and +0.008 from the dipolar fields between the atoms (without a sample's shape). Half the change in each element's spin–orbit energy is Mn +0.086, Fe +0.017, P +0.002. That splits what two elements cause together equally between them, and would add up to the first part if second order were exact.", "Orbital moments are means over a site's atoms, projected on orthogonalised (Löwdin) atomic orbitals, in second variation, and positive where parallel to the atom's spin.", "The dipolar part is summed over the spin density of the run without spin–orbit coupling. It leaves out each atom's field on itself, taking an atom to be all the points that lie nearest to it. With touching spheres as the atoms, it would be +0.009 meV per magnetic atom, in place of +0.008.", "In its projected form, r²SCAN sees the spin density only along the direction that is being tested, so a tilt of the spins away from that direction has no exchange field. Symmetry lets the spins cant when they lie along some of these directions. The projected form leaves out the energy of that canting, which can exceed the whole anisotropy, and reverse its sign.", "The finest k-mesh has 1,728 points. The directions' energies are summed on it by tetrahedra, which have no smearing but converge more slowly with the k-mesh. The density, the spin and orbital moments and the elements' shares have a Gaussian smearing of 0.1 eV. The PAW data and the cutoff, of 561 eV, are the defaults of the DFT code."]}, "run_times": {"this_property": ["r²SCAN single point (16 atoms, 216 k-points, spin-polarised): 49 s on 4 vCPUs (Intel Xeon).", "NumPy and SciPy, dipolar sum over the spin density: 8 s on 4 vCPUs (Intel Xeon).", "r²SCAN single point with force-theorem magnetic anisotropy, continued from the converged state (16 atoms, 216 k-points, 1,728-point k-mesh for the non-self-consistent bands, spin-polarised): 11 min on 4 vCPUs (Intel Xeon).", "Together these used 49 vCPU-minutes."]}}